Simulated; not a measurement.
{"material": "amorphous SiO₂/largely crystalline HfO₂ with an oxide layer of 75% La and 25% Tc", "family": "dipole layers between amorphous silica and largely crystalline hafnia", "design": {"dopant": "La", "codopant": "Tc", "share": 25}, "added_cations_1e14_per_cm2": {"La": 5.44, "Tc": 1.81}, "method": "Learned potentials made this structure. NEP89 quenched the two films, and PET-MAD relaxed them, and then, with every mass set to 25 u, melted the middle of the stack at 5000 K, held it at 3200 K for 4.5 ps, cooled it to 1400 K in 9 ps and then to 100 K, and relaxed it. r²SCAN at 500 eV (PAW, Γ point, dipole correction) then relaxed it for up to 12 steps, towards 0.12 eV/Å. Atoms tagged 0 stayed where the potentials put them, and those tagged 2 moved as one body. The undoped stacks' and crystalline oxides' values were calculated beforehand in the DFT code, with the same PAW files. A threshold shift is the vacuum step of a blank, which is the same stack with a layer of HfO₂, less this stack's. In trials with Tc alone, no chain of bonds joined the silica to the hafnia in 8 of 11 cells. The shift of such a cell is that of two separate faces with the oxide between them, and not of a bonded gate stack.", "check_against_measurements": "This method missed its check: for six elements, differences between mean shifts were 0.32 V off, where 0.25 was allowed and predicting no change gives 0.44. That supports a large change's direction, and not its size. The other quantities are unchecked. No measured shift was compared for Tc.", "limits": "There is no silicon channel, gate metal or fixed charge, and the layer was put at the interface by hand. The potentials have no explicit long-range electrostatics. PET-MAD's energies favour large dipoles more than r²SCAN's do, so it probably exaggerates differences between layers. The slab's free faces can set its gap. The melt's height is fixed by an assumed volume for each oxide, which the added thickness mostly repeats.", "note": "This is one small glass. Its step scatters from glass to glass by 0.6 to 1.2 V, depending on the layer, so only the mean of many is a prediction. A state's shares are as the DFT code divides it among the atoms, and another division would give other shares.", "zero_of_the_shifts": "The blank only adds HfO₂ to HfO₂, which should shift nothing, yet its vacuum step lies 0.26 ± 0.05 V from that of the stack with no layer, for an unknown cause. So the zero of these shifts is unsure by about that much, and those from the blank were mostly more negative than the measured ones.", "threshold_shift_of_all_cells_V": {"mean": -0.511, "standard_error": 0.071, "cells": 113, "mean_from_the_stack_with_no_layer": -0.247}, "r2SCAN": {"vacuum_step_hafnia_less_silica_eV": -1.488, "slab_gap_eV": 0.839, "highest_filled_state_shares": {"Si": 0.02, "O": 0.93, "Hf": 0.0, "La": 0.04, "Tc": 0.0}, "lowest_empty_state_shares": {"Si": 0.0, "O": 0.43, "Hf": 0.02, "La": 0.03, "Tc": 0.52}, "threshold_shift_V": -0.128, "largest_force_left_eV_per_angstrom": 0.595, "dopants": {"La": {"effective_coordination_number": 5.17, "oxygen_bond_angstrom": 2.395, "share_of_its_oxygens_on_Si": 0.38, "share_of_its_oxygens_on_Hf": 0.55}, "Tc": {"effective_coordination_number": 4.62, "oxygen_bond_angstrom": 1.786, "share_of_its_oxygens_on_Si": 0.0, "share_of_its_oxygens_on_Hf": 0.6}}, "Si_O_Si_bridges": 41, "oxygens_on_one_Si": 14, "O_O_bonds": 0}, "structure_from_the_learned_potentials": {"cell_angstrom": [10.5, 10.5, 30.0], "elements": "Si O Si O O O O O O Si O O O O Si Si O Si O Si O O O O Si O Si Si O O Si O O Si Si Si O O O Si O Si O O O Si Si Si Si O O O O O O O O O O O Si Si O O Si O O Si O O O O Hf O O O O O O O O O O O Hf Hf Hf O Hf O O O O O Hf Hf O O Hf O Hf O O O Hf O O O O Hf Hf O O Hf O O O O Hf Hf O O Hf Hf O O Hf O O Hf O O O Hf Hf O O O Hf O Hf O Hf O La O Tc O O O La O O La Tc La La O O O O O La O O O O O", "tags": "111010101100101011100001100001100000100110101101111001101110001000011100111121222112111212221112212122221211222122212111211211122111122112212222111111111111111111111111", "positions_angstrom": [[6.422, 9.5, 10.852], [0.074, 0.847, 10.259], [2.851, 8.339, 11.564], [9.895, 1.526, 6.089], [3.197, 4.428, 12.113], [2.95, 8.216, 5.367], [1.313, 4.436, 16.247], [3.954, 6.67, 8.792], [9.206, 3.529, 11.707], [2.916, 8.287, 17.818], [7.539, 0.433, 5.32], [5.524, 9.154, 5.292], [1.328, 7.8, 11.628], [8.316, 4.594, 7.732], [4.155, 0.331, 12.611], [4.426, 3.384, 8.615], [5.211, 5.608, 13.506], [7.239, 4.416, 8.941], [2.754, 6.054, 14.296], [0.412, 2.685, 6.632], [1.203, 8.597, 7.278], [1.874, 0.763, 8.256], [1.94, 2.366, 6.216], [7.268, 5.721, 9.859], [9.684, 4.853, 12.495], [10.326, 4.081, 6.067], [7.068, 9.426, 5.762], [8.041, 10.284, 8.362], [0.317, 2.795, 8.261], [5.686, 8.4, 9.867], [3.675, 5.733, 13.019], [9.375, 7.399, 7.312], [2.1, 6.208, 6.861], [9.219, 7.242, 5.695], [4.06, 9.236, 6.022], [2.875, 1.327, 7.066], [1.443, 1.891, 15.888], [3.12, 4.274, 8.286], [8.546, 5.795, 5.37], [7.704, 2.906, 11.462], [5.287, 10.465, 11.474], [1.636, 7.568, 6.088], [10.011, 4.986, 18.114], [5.764, 4.244, 8.262], [7.458, 3.091, 9.861], [3.23, 3.016, 11.264], [8.265, 1.59, 6.198], [4.302, 8.22, 9.026], [0.577, 6.883, 10.501], [4.459, 3.072, 10.203], [7.576, 10.183, 9.882], [0.289, 7.352, 5.162], [3.415, 0.221, 6.023], [10.101, 5.949, 11.342], [3.156, 8.784, 10.026], [9.588, 9.929, 8.026], [8.568, 9.728, 14.421], [3.477, 1.778, 12.279], [2.98, 9.866, 17.514], [7.849, 1.303, 7.776], [10.303, 8.498, 8.076], [2.657, 5.803, 8.336], [1.527, 6.056, 9.487], [7.112, 9.356, 7.394], [8.732, 4.411, 6.189], [4.313, 8.902, 7.573], [8.168, 8.371, 5.161], [1.017, 1.749, 9.333], [1.916, 2.676, 10.366], [10.307, 8.027, 9.629], [4.19, 2.051, 7.712], [7.878, 3.098, 5.696], [7.263, 1.326, 18.054], [7.901, 0.502, 21.256], [1.136, 5.875, 21.054], [9.905, 6.892, 15.898], [0.83, 4.195, 24.838], [4.392, 0.151, 21.209], [4.332, 4.195, 24.838], [0.831, 9.444, 24.839], [9.583, 1.786, 22.829], [7.924, 5.632, 21.078], [2.887, 4.901, 18.581], [7.831, 9.443, 24.838], [9.267, 9.549, 20.392], [0.2, 3.209, 15.012], [6.219, 9.905, 20.528], [4.333, 9.444, 24.838], [1.61, 8.036, 20.987], [6.082, 9.761, 23.019], [6.08, 1.788, 22.829], [9.583, 9.76, 23.018], [7.344, 8.744, 11.922], [8.916, 1.434, 16.713], [2.731, 5.818, 16.28], [2.581, 8.293, 24.409], [4.328, 7.004, 24.776], [10.319, 7.79, 19.998], [9.582, 3.044, 24.411], [5.946, 5.609, 18.872], [4.332, 5.629, 23.308], [7.834, 4.194, 24.839], [7.834, 7.002, 24.779], [4.333, 1.754, 24.786], [9.634, 5.809, 19.988], [2.581, 4.513, 23.02], [2.738, 8.121, 19.46], [0.41, 4.338, 13.427], [9.583, 4.508, 23.016], [6.082, 3.043, 24.412], [9.583, 8.293, 24.41], [7.664, 2.674, 19.436], [0.832, 7.002, 24.783], [4.333, 0.382, 23.313], [2.576, 7.039, 22.825], [4.458, 4.724, 16.292], [0.833, 1.753, 24.784], [5.546, 8.249, 19.623], [4.956, 4.042, 18.091], [3.836, 1.636, 19.902], [2.584, 1.791, 22.831], [4.329, 5.83, 21.208], [9.069, 2.304, 20.721], [2.582, 3.045, 24.413], [0.754, 9.806, 21.242], [1.766, 7.386, 17.11], [2.829, 4.596, 20.504], [6.083, 4.511, 23.021], [6.083, 7.037, 22.827], [6.166, 6.597, 20.593], [7.663, 8.421, 21.018], [2.118, 2.705, 20.252], [3.49, 2.277, 18.006], [7.833, 0.379, 23.311], [0.831, 5.63, 23.309], [4.61, 3.398, 20.168], [7.813, 9.904, 18.903], [7.832, 1.752, 24.781], [0.833, 0.381, 23.312], [8.435, 6.751, 18.332], [7.834, 5.628, 23.309], [9.585, 7.036, 22.827], [6.082, 8.294, 24.409], [2.583, 9.765, 23.022], [1.006, 2.907, 18.17], [6.161, 2.756, 17.078], [9.001, 5.831, 16.774], [4.227, 7.516, 17.155], [4.591, 0.348, 14.134], [10.168, 3.861, 20.272], [3.576, 0.96, 16.063], [9.581, 1.606, 14.267], [5.558, 0.705, 19.033], [9.4, 10.428, 11.902], [8.17, 0.71, 15.184], [6.585, 4.17, 14.712], [6.809, 6.385, 11.857], [2.995, 9.655, 12.477], [8.458, 5.533, 13.317], [6.972, 1.688, 14.459], [3.789, 7.07, 12.007], [9.036, 4.165, 15.875], [6.454, 8.045, 17.444], [6.921, 10.398, 16.388], [7.289, 6.056, 16.189], [6.658, 3.726, 12.372], [7.826, 1.355, 11.873], [9.973, 1.006, 19.633]]}, "structure_after_r2SCAN": {"cell_angstrom": [10.5, 10.5, 30.0], "elements": "Si O Si O O O O O O Si O O O O Si Si O Si O Si O O O O Si O Si Si O O Si O O Si Si Si O O O Si O Si O O O Si Si Si Si O O O O O O O O O O O Si Si O O Si O O Si O O O O Hf O O O O O O O O O O O Hf Hf Hf O Hf O O O O O Hf Hf O O Hf O Hf O O O Hf O O O O Hf Hf O O Hf O O O O Hf Hf O O Hf Hf O O Hf O O Hf O O O Hf Hf O O O Hf O Hf O Hf O La O Tc O O O La O O La Tc La La O O O O O La O O O O O", "tags": "111010101100101011100001100001100000100110101101111001101110001000011100111121222112111212221112212122221211222122212111211211122111122112212222111111111111111111111111", "positions_angstrom": [[6.468, 9.426, 10.821], [0.163, 0.82, 10.24], [2.945, 8.309, 11.601], [9.895, 1.526, 6.089], [3.223, 4.368, 12.122], [2.95, 8.216, 5.367], [1.659, 4.077, 16.123], [3.954, 6.67, 8.792], [9.317, 3.577, 11.486], [3.397, 7.94, 17.967], [7.539, 0.433, 5.32], [5.524, 9.154, 5.292], [1.384, 7.867, 11.629], [8.316, 4.594, 7.732], [4.286, 0.328, 12.57], [4.426, 3.384, 8.615], [5.344, 5.442, 13.416], [7.248, 4.366, 8.929], [2.956, 5.918, 14.361], [0.412, 2.685, 6.632], [1.203, 8.597, 7.278], [1.874, 0.763, 8.256], [1.94, 2.366, 6.216], [7.31, 5.645, 9.882], [9.805, 4.757, 12.455], [10.326, 4.081, 6.067], [7.068, 9.426, 5.762], [8.041, 10.284, 8.362], [0.317, 2.795, 8.261], [5.724, 8.353, 9.834], [3.793, 5.634, 13.014], [9.375, 7.399, 7.312], [2.1, 6.208, 6.861], [9.219, 7.242, 5.695], [4.06, 9.236, 6.022], [2.875, 1.327, 7.066], [1.579, 1.508, 15.766], [3.12, 4.274, 8.286], [8.546, 5.795, 5.37], [7.885, 2.789, 11.353], [5.384, 10.464, 11.42], [1.636, 7.568, 6.088], [10.298, 4.549, 18.03], [5.764, 4.244, 8.262], [7.481, 3.006, 9.794], [3.256, 2.984, 11.24], [8.265, 1.59, 6.198], [4.326, 8.211, 9.018], [0.624, 6.912, 10.527], [4.492, 3.061, 10.198], [7.62, 10.118, 9.879], [0.289, 7.352, 5.162], [3.415, 0.221, 6.023], [10.174, 6.01, 11.443], [3.229, 8.788, 10.074], [9.588, 9.929, 8.026], [8.96, 9.443, 14.159], [3.502, 1.71, 12.216], [3.326, 9.59, 18.024], [7.849, 1.303, 7.776], [10.303, 8.498, 8.076], [2.657, 5.803, 8.336], [1.542, 6.07, 9.508], [7.112, 9.356, 7.394], [8.732, 4.411, 6.189], [4.313, 8.902, 7.573], [8.168, 8.371, 5.161], [1.047, 1.764, 9.317], [1.943, 2.697, 10.341], [10.32, 8.041, 9.653], [4.19, 2.051, 7.712], [7.878, 3.098, 5.696], [7.726, 0.943, 17.883], [8.479, -0.058, 21.085], [1.64, 5.265, 20.951], [10.291, 6.494, 15.879], [1.378, 3.58, 24.668], [4.932, -0.367, 20.994], [4.879, 3.58, 24.668], [1.378, 8.829, 24.669], [10.13, 1.171, 22.659], [8.431, 5.07, 20.911], [3.255, 4.37, 18.497], [8.379, 8.828, 24.668], [9.816, 8.99, 20.15], [0.46, 2.983, 14.904], [6.778, 9.405, 20.364], [4.88, 8.828, 24.668], [2.109, 7.46, 20.954], [6.63, 9.146, 22.849], [6.627, 1.173, 22.659], [10.13, 9.145, 22.848], [7.35, 8.654, 11.905], [9.36, 1.137, 16.526], [3.051, 5.472, 16.294], [3.128, 7.678, 24.239], [4.876, 6.388, 24.606], [10.881, 7.217, 19.851], [10.13, 2.429, 24.241], [6.382, 5.024, 18.71], [4.88, 5.014, 23.138], [8.381, 3.579, 24.669], [8.382, 6.387, 24.609], [4.88, 1.139, 24.615], [10.181, 5.261, 19.951], [3.129, 3.898, 22.85], [3.37, 7.478, 19.55], [0.532, 4.155, 13.334], [10.13, 3.893, 22.846], [6.63, 2.428, 24.242], [10.13, 7.678, 24.24], [8.159, 2.133, 19.366], [1.379, 6.387, 24.613], [4.881, -0.234, 23.143], [3.123, 6.424, 22.655], [4.795, 4.428, 16.175], [1.38, 1.138, 24.614], [6.104, 7.723, 19.517], [5.312, 3.527, 17.91], [4.21, 0.85, 19.477], [3.131, 1.176, 22.66], [4.876, 5.113, 21.039], [9.606, 1.731, 20.596], [3.129, 2.43, 24.243], [1.28, 9.268, 21.061], [2.23, 7.094, 17.202], [3.333, 3.867, 20.4], [6.63, 3.896, 22.85], [6.63, 6.422, 22.657], [6.649, 5.996, 20.397], [8.258, 7.918, 20.823], [2.582, 2.003, 20.008], [3.913, 1.74, 17.598], [8.38, -0.236, 23.141], [1.379, 5.015, 23.139], [5.003, 2.657, 19.844], [8.329, 9.434, 18.7], [8.379, 1.137, 24.611], [1.381, -0.234, 23.142], [8.84, 6.439, 18.238], [8.382, 5.013, 23.139], [10.132, 6.421, 22.657], [6.629, 7.679, 24.238], [3.13, 9.15, 22.851], [1.337, 2.431, 18.044], [6.673, 2.421, 16.955], [9.272, 5.504, 16.741], [4.681, 7.41, 17.077], [4.809, 0.431, 14.071], [10.71, 3.301, 20.12], [3.458, 0.276, 15.899], [9.972, 1.305, 14.057], [6.072, 0.105, 18.758], [9.569, 10.169, 11.723], [8.617, 0.417, 14.982], [6.757, 3.852, 14.592], [6.97, 6.287, 11.89], [3.17, 9.584, 12.57], [8.576, 5.314, 13.358], [7.374, 1.368, 14.32], [3.819, 7.0, 12.041], [9.338, 3.869, 15.803], [6.91, 7.872, 17.302], [7.449, 10.029, 16.197], [7.643, 5.805, 16.07], [6.821, 3.499, 12.345], [8.135, 1.265, 11.774], [10.497, 0.527, 19.413]]}, "run_times": ["melt and quench of 2 cells with the learned potential PET-MAD, 64 runs (168 atoms): 2,134 to 11,784 s each on 4 vCPUs (AMD EPYC, Intel Xeon).", "r²SCAN relaxation, 128 runs (168 atoms): 155 to 1,141 s each on 16 vCPUs (AMD EPYC, Intel Xeon).", "HSE06 single point, 4 runs (168 atoms): 984 to 2,833 s each on 16 vCPUs (AMD EPYC, Intel Xeon)."]}